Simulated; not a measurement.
{"formula": "HfZrAu2", "space_group": "P4mm", "property": "vacancy", "of": {"defect": "Hf vacancy", "ends_as": "Au on Hf's site, 3.3 Å from a vacancy of Au", "charge": 0}, "method": {"name": "r²SCAN supercell, relaxed in a fixed cell", "program": "dft", "known_error": "In 25 pure metals the vacancy's energy was 0.3 eV from the measured one on average and up to 1.1 eV off; no alloy or metallic compound was checked, and of magnetic compounds only two oxides, whose O vacancies were 0.3 and 0.9 eV too high."}, "notes": ["It is in a supercell of 48 atoms that repeats every 10.1 Å.", "In the compound the chemical potential of Hf is at most its element's, and wherever it is lower, the vacancy costs less by as much.", "The values leave out spin–orbit coupling."], "values": {"formation_energy_with_its_atom_put_in_its_element_eV": 3.06, "the_same_with_no_atom_moved_eV": 3.53, "element_as": "hcp Hf (space group P6_3/mmc)", "change_of_net_moment_muB": 0.0}, "structure": {"cell": {"a": 3.516, "c": 6.343}, "sites": [["Hf", "1a", 0, 0, 0], ["Zr", "1b", 0.5, 0.5, 0.2998], ["Au", "1a", 0, 0, 0.5259], ["Au", "1b", 0.5, 0.5, 0.781]], "relaxed_in": "r²SCAN", "starting_structure": "a calculated one from the Open Quantum Materials Database"}, "ground_state": {"method": "r²SCAN", "program": "dft", "energy_above_hull_meV_per_atom": 1, "magnetic_order": "none"}, "notes_on_the_results": {"notes": ["Relaxing moves the nearest atoms: 6 Au by 0.01 to 2.68 Å inwards; 4 Zr by 0.05 Å outwards. One Au atom moves into the empty site and leaves its own, so the defect is an antisite, 3.3 Å from a vacancy of Au. The distances that shorten by 0.4 Å or more, to under 3.6 Å, are 4 Au–Au from 5.34 to 3.12 Å.", "A learned potential (PET-OMat) gave DFT its first guess. It also pushed the atoms around this vacancy to look for other minima, and the lowest that it reached in that way led DFT to a higher form. The potential also relaxed nearby atoms of other elements into the empty site. Only its lowest result was a further starting structure for DFT, with one Au moved in from 3.3 Å away, though the nearest Au lies at 2.8 Å. That led to the lowest form, in which that Au ends 0.7 Å from the site. A form with the site still empty could persist behind a barrier, which wasn't calculated. Such a search can miss a still lower form. Also relaxed: the same site from its first guess, 0.16 eV higher (its largest move is Au's 0.30 Å); the same site from a pushed guess, 0.19 eV higher (its largest move is Au's 2.44 Å and its shortest new contact is Au–Zr at 2.74 Å). Part of that comparison is only on the relaxation's coarser k-points."]}, "run_times": {"this_property": ["The learned potential PET-OMat, relaxations of a supercell with a vacancy (47 atoms, 1 defect position): 33 s on 16 vCPUs (AMD EPYC).", "r²SCAN relaxation in a fixed cell, 6 runs (47 atoms, 18 k-points): from 41 s (5 steps) to 2.8 min (spin-polarised, 4 steps) on 16 vCPUs, summing to 10 min.", "r²SCAN single point, 12 runs (47 atoms, spin-polarised): from 61 s (18 k-points) to 6.7 min (144 k-points) on 16 vCPUs (AMD EPYC), summing to 26 min.", "r²SCAN single point, 2 runs (4 atoms): 8 s (216 k-points) and 14 s (1,728 k-points) on 4 vCPUs (AMD EPYC).", "r²SCAN relaxation in a fixed cell, 2 runs (18 k-points): 4.8 min (47 atoms, 5 steps) and 5.8 min (48 atoms, 4 steps) on 4 vCPUs (Intel Xeon).", "r²SCAN single point, 3 runs (47 atoms, 18 k-points): from 3.3 min to 22 min (spin-polarised) on 4 vCPUs (Intel Xeon), summing to 43 min.", "r²SCAN single point (47 atoms, 144 k-points): 8.2 min on 16 vCPUs (Intel Xeon).", "Together these used 16 vCPU-hours.", "Its runs, timed or not, include those on the perfect crystal, but not any shared ones behind its element's energy.", "Besides those, the learned potential PET-OMat, relaxations with an atom of another element moved into the empty site: 6 min on 16 vCPUs (AMD EPYC), for 64 vacancies at once."]}}